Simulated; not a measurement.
{"formula": "GaAlTeS", "space_group": "P3m1", "property": "Pockels effect", "method": {"name": "r²SCAN perturbation theory for χ⁽²⁾, the Raman tensors and the Born charges, and r²SCAN+rVV10 finite displacements for the vibrations at Γ, in a clamped cell at 0 K and at low optical frequency", "program": "The DFT code, with our own scripts for combining those by Veithen, Gonze and Ghosez's formula", "known_error": "In our tests on three crystals whose gaps in r²SCAN are under 1.5 eV, CdSe's r was 0.9 times the measured one, GaAs's 1.4 times, and CuCl's had the wrong sign."}, "notes": ["r is in Voigt's notation, with x along a and z along c. Symmetry gives the entries that aren't listed, and all change sign in the inverted crystal.", "Each largest value is over all polarisations of the light and directions of the field. The field's sense, which isn't given, is the one that makes r positive, and its parts' signs follow that.", "A field E changes the refractive index n by −n³rE/2.", "The values leave out spin–orbit coupling.", "The remaining notes are on the crystal's structure and ground state.", "The gap in r²SCAN+rVV10 is typically 20 to 30% too narrow, by our tests.", "With spin–orbit coupling a gap in r²SCAN+rVV10 is usually too narrow, so it needn't be nearer the real one than the gap without."], "structure": {"cell": {"a": 3.842, "c": 8.163}, "sites": [["Ga", "1a", 0, 0, 0], ["Al", "1a", 0, 0, 0.3016], ["Te", "1b", "1/3", "2/3", 0.8325], ["S", "1c", "2/3", "1/3", 0.4104]], "relaxed_in": "r²SCAN+rVV10", "starting_structure": "a calculated one from the Alexandria database"}, "values": {"largest_r_pm_per_V": 2.56, "largest_n3r_pm_per_V": 47.8, "largest_n3r_over_the_permittivity_along_the_field_pm_per_V": 4.92, "of_the_largest_r": {"light_polarised": "at θ = 60° from z and φ = 30° from x", "field": "at θ = 85° from z and φ = 30° from x", "electrons_part_pm_per_V": 2.29, "ions_part_pm_per_V": 0.27, "clamped_permittivity_along_the_field": 10.3, "vibrations_that_give_most": [{"frequency_cm-1": 321, "part_pm_per_V": 0.74, "kinetic_energy": "55% on Al and 45% on S"}, {"frequency_cm-1": 193, "part_pm_per_V": -0.48, "kinetic_energy": "65% on Ga and 35% on Te"}]}, "of_the_largest_n3r": {"light_polarised": "at θ = 69° from z and φ = 30° from x", "field": "at θ = 80° from z and φ = 30° from x", "refractive_index": 2.682, "r_pm_per_V": 2.48, "electrons_part_pm_per_V": 2.27, "ions_part_pm_per_V": 0.21, "vibrations_that_give_most": [{"frequency_cm-1": 321, "part_pm_per_V": 0.65, "kinetic_energy": "55% on Al and 45% on S"}, {"frequency_cm-1": 193, "part_pm_per_V": -0.43, "kinetic_energy": "65% on Ga and 35% on Te"}]}, "of_the_largest_n3r_over_the_permittivity": {"light_polarised": "at θ = 74° from z and φ = 30° from x", "field": "at θ = 50° from z and φ = 30° from x", "refractive_index": 2.706, "r_pm_per_V": 2.12, "electrons_part_pm_per_V": 2.1, "ions_part_pm_per_V": 0.02, "clamped_permittivity_along_the_field": 8.54, "vibrations_that_give_most": [{"frequency_cm-1": 321, "part_pm_per_V": 0.46, "kinetic_energy": "55% on Al and 45% on S"}, {"frequency_cm-1": 193, "part_pm_per_V": -0.31, "kinetic_energy": "65% on Ga and 35% on Te"}]}, "r_pm_per_V": {"r22": -1.65, "r51": 1.51, "r33": -1.09, "r13": 0.65}, "electrons_parts_pm_per_V": {"r22": -1.55, "r51": 1.26, "r33": -0.92, "r13": 0.89}, "ions_parts_pm_per_V": {"r22": -0.1, "r51": 0.25, "r33": -0.17, "r13": -0.24}, "refractive_indices_for_light_polarised": {"across c": 2.75, "along c": 2.311}}, "ground_state": {"method": "r²SCAN+rVV10", "program": "dft", "energy_above_hull_meV_per_atom": 107, "magnetic_order": "none"}, "notes_on_the_results": {"notes": ["The electrons' response keeps r²SCAN's own gap, which is about 1.3 eV on its k-mesh, though a mesh can miss the band edges. The cell is clamped, as above its acoustic resonances, so the part that a piezoelectric strain adds is left out."]}, "run_times": {"this_property": ["r²SCAN DFPT Raman tensors and χ⁽²⁾ with their ground state (4 atoms, 108 k-points, 605-point k-mesh for the density and further k-points of its own for the field's response): 2.0 min on 16 vCPUs (Intel Xeon).", "r²SCAN+rVV10 finite-difference Γ-point phonons with their ground state (4 atoms, 243 k-points): 30 s on 16 vCPUs (Intel Xeon).", "r²SCAN DFPT permittivity and Born charges with their ground state (4 atoms, 243 k-points, further k-points of its own for the field's response): 36 s on 4 vCPUs (AMD EPYC).", "Together these used 43 vCPU-minutes."]}}